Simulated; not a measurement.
{"fragment": "AlF2", "formula": "AlF2", "face": "Rh(211)", "about": "Part of a network of reactions for the thermal atomic layer deposition of Rh on itself. The slab was cut from the crystal at rev-vdW-DF2's lattice (a = 3.811 Å), and is 8.4 Å thick, with its lowest 50% of atoms held. It has (111) terraces three atoms wide, between (100) steps. In rev-vdW-DF2's tests of this slab with Cl, CO and an adatom, a finer k-mesh than the energies' moved an energy of adsorption by up to 0.02 eV (1.3%), a wider cell (where the site was the same) by 0.006 eV (0.4%), and more held layers by 0.03 eV (1.7%), where the percentages are of those energies' mean size. The clean slab has no moment in rev-vdW-DF2, but r²SCAN+rVV10 has a magnetic state that is 2 meV an atom lower, which isn't used.", "method": "Plane-wave PAW DFT. rev-vdW-DF2 made the structures and vibrations, from starts that learned potentials proposed, and r²SCAN+rVV10, optB88-vdW and RPBE are single points on those structures. optB88-vdW is close kin to rev-vdW-DF2, so their agreement shows little, and RPBE has no dispersion, so it binds large fragments too weakly. A star marks what is adsorbed. Each fragment is alone in its cell on a clean face, where a film that grows is crowded and rough. Energies are electronic, with no zero-point energy unless they say so. The slab is Rh72, with its lowest 36 atoms held, in a cell of 1.07 nm² by 25 Å, with a dipole correction. Its k-mesh is 2×2 shifted for structures and 3×3 for energies, which are extrapolated from a Gaussian smearing of 0.2 eV. Each energy had a search for lower electronic states. rev-vdW-DF2's also tested for a magnet, and the other methods have spin only where it found one. Free molecules and solids were relaxed in rev-vdW-DF2 too, in cells and meshes of their own, and each method has one cutoff for them and the slab. Atoms count as bonded within 1.22 times the sum of their covalent radii plus 0.1 Å, and hollows of different stacking aren't told apart. Wavenumbers are with the slab held still, so by the reduced mass the stretch of a bond to one of its atoms is too low, by up to about half where that atom is much the lighter.", "search": "The learned potential PET-MAD relaxed 112 starts, which were made by docking it at random sites. It then tried 64 changes to the lowest. Another learned potential relaxed 144 more starts. DFT relaxed 5 of the proposed structures.", "known_errors": ["Against 9 binding energies of H, O and small molecules on Ru, Rh and Ir, derived from measurements, the mean absolute error was 0.33 eV (29% of the mean size) in rev-vdW-DF2, 0.49 (43%) in r²SCAN+rVV10, 0.33 (29%) in optB88-vdW and 0.29 (25%) in RPBE. In rev-vdW-DF2, all of them were too strong. RPBE's error is mostly that of NH₃ and two alkanes, which it binds too weakly or not at all. In rev-vdW-DF2, 7 differences between them of over 0.2 eV (0.61 on average) were 25% off, and 100% had the right sign. So rev-vdW-DF2 missed our pass mark (0.2 eV and 25%, with differences under 50% off and 85% right in sign). Trends between faces are barely tested. No measured case had a halogen, a precursor or a large ligand, or was on Mo or a compound.", "In all 26 whole reactions that were checked against tabulated enthalpies (of metal halides, carbonyls and RuO₄), all four methods put the way from the gaseous precursor to the film too far uphill, by a mean 1.6 to 1.9 eV a molecule (47% to 57% of the mean size). Their spread doesn't show this error, and how it's shared among the steps is unknown.", "A random 75 early fragments were searched again, about three times as hard and from another seed. In rev-vdW-DF2 that found a state over 0.1 eV lower (3% of a mean formation energy) in 6 of them, by at most 0.8 eV. The larger ones among them had had about 50 to 65 starts on PET-MAD, where later ones have 112."], "formation_energy_eV": {"reaction": "Al(solid) + 2 HF(g) → AlF2* + H2(g)", "rev-vdW-DF2": -4.49, "r²SCAN+rVV10": -4.86, "optB88-vdW": -4.75, "RPBE": -3.79, "range": "1.07 eV, 24% of their mean size (0.37 eV without RPBE)", "signs": "agree"}, "in_rev-vdW-DF2": {"bonded": "Al to 5 Rh; F to 1 Rh", "bonds_to_the_slab_Å": {"Al1–Rh(s)": [2.52, 2.66, 2.77, 2.95, 3.1], "F3–Rh(s)": [2.31]}, "own_bonds_Å": {"Al1–F2": 1.67, "Al1–F3": 1.74}, "bader_charge_e": 0.51, "bader_charges_e": {"Al1": 2.22, "F2": -0.87, "F3": -0.83}, "work_function_eV": {"clean": 5.15, "with_it": 5.75}, "d_band_centre_of_the_bonded_atoms_when_clean_eV": -1.76, "largest_move_of_a_slab_atom_Å": 0.06, "wavenumbers_cm-1": "53 72 98 110 123 188 296 608 771", "poses_and_their_eV_above_it_on_the_structures_mesh": [["Al to 5 Rh; F to 1 Rh", 0.0], ["Al to 3 Rh; F to 1 Rh", 0.18]], "structure_Å": "Al1 0.00 0.00 0.96; F2 -0.31 1.10 2.18; F3 0.49 -1.49 1.72; Rh(s) -0.84 0.48 -1.37; Rh(s) 1.28 -1.23 -1.40; Rh(s) 1.62 1.32 -0.69; Rh(s) -0.13 -2.96 0.05; Rh(s) -2.26 -1.27 -0.01"}, "run_times": ["a search for a fragment's poses with the learned potential PET-MAD (75 atoms): 482 s on 16 vCPUs (AMD EPYC).", "relaxations with a learned potential, and not DFT (75 atoms): 16 s on one shared H100.", "rev-vdW-DF2 relaxation of a slab, 6 runs (72 to 75 atoms): 34 to 429 s each on 16 vCPUs (AMD EPYC, Intel Xeon).", "rev-vdW-DF2 single point on a slab, with a search for lower electronic states, 3 runs (72 to 75 atoms): 25 to 661 s each on 16 vCPUs (AMD EPYC, Intel Xeon).", "r²SCAN+rVV10 single point on a slab, with a search for lower electronic states, 2 runs (72 to 75 atoms): 122 to 171 s each on 16 vCPUs (AMD EPYC).", "optB88-vdW single point on a slab, with a search for lower electronic states, 2 runs (72 to 75 atoms): 38 to 97 s each on 16 vCPUs (AMD EPYC, Intel Xeon).", "RPBE single point on a slab, with a search for lower electronic states, 2 runs (72 to 75 atoms): 29 to 62 s each on 16 vCPUs (AMD EPYC, Intel Xeon).", "rev-vdW-DF2 force constants of an adsorbate by finite differences in the DFT code (75 atoms): 357 s on 16 vCPUs (Intel Xeon)."]}